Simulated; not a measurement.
{"formula": "RbYbSb", "space_group": "P4/nmm", "property": "vacancy", "of": {"defect": "Sb vacancy", "charge": 0}, "method": {"name": "r²SCAN+rVV10 supercell, relaxed in a fixed cell", "program": "dft", "known_error": "In 25 pure metals the vacancy's energy was 0.3 eV from the measured one on average and up to 1.1 eV off, and five vacancies other than O's in compounds with a gap were 0.2 to 1.1 eV too low; no alloy or metallic compound was checked, and of magnetic compounds only two oxides, whose O vacancies were 0.3 and 0.9 eV too high."}, "notes": ["It is in a supercell of 72 atoms that repeats every 10.5 Å.", "Without a U, a semilocal functional misjudges the 4f shell of Yb. So a vacancy that changes the number of 4f electrons may be 1 eV or more off, and in an oxide one that adds to them is probably too cheap.", "In the compound the chemical potential of Sb is at most its element's, and wherever it is lower, the vacancy costs less by as much.", "Only the neutral defect was calculated, though in a crystal with a gap a charged one may cost less.", "The values leave out spin–orbit coupling.", "The remaining notes are on the crystal's structure and ground state.", "r²SCAN binds trivalent Yb too weakly, by about 0.6 eV for each Yb atom beyond its usual error, and divalent YbCl₂ by 0.4, in our tests against measurement.", "r²SCAN puts ytterbium's filled 4f states too high, so the real gap may be much wider than r²SCAN's.", "With spin–orbit coupling a gap in r²SCAN+rVV10 is usually too narrow, so it needn't be nearer the real one than the gap without."], "values": {"formation_energy_with_its_atom_put_in_its_element_eV": 4.25, "the_same_with_no_atom_moved_eV": 4.35, "element_as": "rhombohedral Sb (space group R-3m)", "change_of_net_moment_muB": 1.0}, "structure": {"origin_choice": 2, "cell": {"a": 5.262, "c": 8.531}, "sites": [["Rb", "2c", 0.25, 0.25, 0.3655], ["Yb", "2a", 0.75, 0.25, 0], ["Sb", "2c", 0.25, 0.25, 0.8019]], "relaxed_in": "r²SCAN+rVV10", "starting_structure": "a calculated one from the Open Quantum Materials Database"}, "ground_state": {"method": "r²SCAN+rVV10", "program": "dft", "energy_above_hull_meV_per_atom": 0, "magnetic_order": "none"}, "notes_on_the_results": {"notes": ["Relaxing moves the nearest atoms: 4 Yb by 0.08 Å inwards; 1 Rb by 0.10 Å inwards.", "The crystal's gap in r²SCAN+rVV10 is 0.20 eV, and the vacancy leaves 1.0 electrons in it, about 0.1 eV above the valence band.", "A learned potential (PET-OMat) gave DFT its first guess, and found no other low minimum by pushing the atoms around this vacancy.", "The remaining notes are on the crystal's structure and ground state.", "Spin–orbit coupling takes the ground state's density of states at the Fermi level from 0.00 to 12.29 per eV per atom."]}, "run_times": {"this_property": ["The learned potential PET-OMat, relaxations of a supercell with a vacancy (71 atoms, 1 defect position): 53 s on 16 vCPUs (Intel Xeon).", "r²SCAN+rVV10 relaxation in a fixed cell, 3 runs (9 k-points): from 43 s (72 atoms, 4 steps) to 3.9 min (71 atoms, spin-polarised, 4 steps) on 16 vCPUs, summing to 5.7 min.", "r²SCAN+rVV10 single point, 4 runs (71 atoms, spin-polarised): from 87 s (9 k-points) to 4.8 min (16 k-points) on 16 vCPUs, summing to 12 min.", "r²SCAN+rVV10 single point, 2 runs (6 atoms): 15 s (108 k-points) and 18 s (192 k-points) on 4 vCPUs (Intel Xeon).", "Together these used 4.9 vCPU-hours.", "Its runs, timed or not, include those on the perfect crystal, but not any shared ones behind its element's energy."]}}